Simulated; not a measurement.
{"film": "amorphous Ga–Zn oxide (Ga:Zn = 2:1)", "defect": "one added H", "method": "Plane-wave PAW DFT in VASP 6.6.1, with the potentials In_d, Ga_d_GW, Zn, O and H, at 450 eV, in a periodic amorphous cell of about 72 metal atoms, made self-consistent at the one k-point (¼, ¼, ¼). Each run begins with a rough one in PBEsol, which in a charged cell gives a BRMIX warning, as it starts from neutral atoms. Every run is a single point at a structure that r²SCAN relaxed in our DFT code, in a cell that a learned potential had quenched. A defect's structure is a minimum from a search about one site. It needn't be the lowest there, nor its charge the stable one. The cell has one defect for about 100 O, and a uniform background cancels any charge. Its O are matched to the perfect film's by the least movement, which also names any vacant site, and a distance from the defect is from the nearest of that site and its H. r²SCAN and LAK are meta-GGAs, and HSE06 is a screened hybrid. A shift is a core electron's binding energy, as XPS sees it, less its element's mean in the perfect cell. An initial-state shift has no hole, and is that of the depth of r²SCAN's 1s level, for the metals too. A shift with the hole comes from the cost in total energy of taking an electron from one atom's O 1s, In 3d, Ga 2p or Zn 2p shell and out of the cell, while the valence electrons relax, without spin, and the atoms and the other core electrons are held. That cost less the 1s level's depth is set against its mean over eight O, or two atoms of that metal, drawn at random from the perfect cell, and the difference is added to the initial-state shift. A defect's cell is aligned with the perfect one on the levels of the half of the atoms that lie furthest from the defect. The atoms described are any hydroxyl's O, the nearest metal to any H on metal and, where electrons are trapped, the nearby metal or pair of metals whose spheres gain most s electrons in r²SCAN. Beside an H, those must also match the metals that hold the electrons in our DFT code. If that leaves no O or no metal, the most changed one is added, which is that within 4 Å whose 1s level the defect moves most, up or down. In, Ga and Zn count as bonded to O within 2.65, 2.35 and 2.5 Å, and to H within 2.45, 2.2 and 2.25, and H to O within 1.3.", "film's_making": "The film is modelled by 8 cubic, periodic and stoichiometric cells of 168 atoms, with no surface and no hydrogen of their own. A learned potential cooled each from a melt, at 10 K/ps from 1,900 to 700 K, at no pressure. r²SCAN relaxed the cells to zero pressure, though a cube keeps a shear stress of about 1 GPa, and aged them: it put a vacancy (neutral, and +2) or a proton at each O, or a hydride beside each metal atom, relaxed, undid that and relaxed again, and kept any form that was over 0.04 eV lower with no O–O or metal–metal bond. A wider search can still find lower ones. A sputtered or ALD film isn't made so, and its structure may differ.", "known_errors": "An initial-state shift can have the wrong sign beside a defect: in our first 450 or so defects, r²SCAN's hole added 0.4 to 1.0 eV at a hydroxyl, and took 0.3 to 1.0 eV from a metal with trapped electrons, 0.2 ± 0.1 from a hydride's metal and 0.1 ± 0.2 from an O beside a vacancy. Beside a charged defect that was alone, with no free carriers, the shifts would be roughly 0.2 eV higher for each positive charge and lower for each negative one, which can be 100% of them, and that isn't added. The few drawn atoms leave the zero of the shifts with a hole unsure by about 0.04 eV, or 8% of a shift of 0.5 eV. In five defects' cells, a cutoff of 600 eV or four k-points moved r²SCAN's shifts by at most 0.01 eV, or 2% of their mean size. Between gases, such shifts were within about 5% of those of PySCF with all electrons, though each metal had only two or three gases. No larger cell was tried, and no second code has repeated a film.", "lab_check": "Against hydroxyls' measured O 1s shifts in eight crystalline hydroxides and oxyhydroxides, r²SCAN's were 14% (0.16 eV) off on average, mostly too small, which passes our bar of 25%. LAK's and HSE06's were 12% off. In amorphous InGaZnO₄, ZnGa₂O₄ and ZnAl₂O₄, seven separations of O 1s from a metal's line, less the same in that metal's own oxide, were 92% (0.23 eV) off in r²SCAN, which misses that bar, though the sources themselves scatter by 0.1 to 0.3 eV. The shifts of metal–metal bonds in GaSe and InSe had the right sign and were 33% too small, but are too few for a test. No shift at a vacancy or a hydride was checked.", "series": "XPS shifts: added H atoms in amorphous Ga–Zn oxide (Ga:Zn = 2:1)", "cell": {"name": "cell 6, site 108", "atoms_with_no_defect": "Ga48 Zn24 O96", "side_Å": 12.84, "film's_density_g/cm³": 5.08}, "charge": "−1", "hydrogen_is": "a hydroxyl", "atoms_within_4_Å_of_the_defect_or_described_below,_by_their_numbers_in_this_cell,_xyz_in_Å": "H 168: 0.00 0.00 0.00; O 120: 0.56 0.58 -0.55; O 141: -0.46 -0.78 2.04; Ga 43: 0.63 -0.02 -2.33; O 119: -1.01 -0.95 -2.04; Zn 48: 2.14 1.31 0.45; Zn 66: -1.39 0.74 2.64; O 147: -0.28 -3.08 0.12; Ga 15: -1.18 -2.37 1.63; O 108: 1.55 -1.82 -2.03; O 85: -0.01 2.07 2.42; Zn 70: 1.33 -0.94 2.77; O 122: -2.32 1.92 1.14; Ga 42: -2.54 0.11 -2.16; Ga 13: -0.95 -2.75 -1.63; O 145: 2.38 0.64 2.40; O 152: 3.51 0.02 -0.22; O 91: -3.50 -0.12 -0.61; Ga 11: -0.99 3.21 1.40; Ga 9: 3.15 -0.92 -1.70; O 128: -0.22 1.25 -3.51; Zn 63: 1.54 3.38 -0.60; O 105: 2.43 0.38 -2.91; Ga 40: -3.60 1.68 -0.13; O 140: 1.70 -2.84 2.21", "about_this_form": ["In r²SCAN this form's highest filled level lies over the conduction edge or within 0.3 eV of it, so in a larger cell the band may take its electrons.", "Its H is bonded as at charge +1, and metals nearby trap the two further electrons. Except in Ga-rich films with no In, such forms nearly always lie over their site's form at +1 in HSE06, even with the Fermi level at the conduction edge."], "atoms": [{"line": "O 1s of atom 120", "is": "a hydroxyl's O", "neighbours_(and_how_many_O_each_metal_has)": "Ga at 1.88 Å (5 O), Zn at 2.01 Å (3 O); H at 0.969 Å", "from_the_defect_Å": 0.97, "in_the_perfect_film": "Ga at 1.83 Å (4 O), Zn at 1.91 Å (4 O), Zn at 1.98 Å (5 O)", "moved_from_there_Å": 1.15, "initial-state_shift_in_r²SCAN_eV": 0.04, "of_which_the_change_from_the_perfect_film_eV": 0.27, "shift_with_the_hole_eV": {"r²SCAN": 0.6, "LAK": 0.7, "HSE06": 0.56}}, {"line": "Zn 2p of atom 63", "is": "a metal with a share of the trapped electrons", "neighbours": "O at 1.97, 2.09 and 2.22 Å; nearest metal Zn at 2.39 Å", "from_the_defect_Å": 3.76, "in_the_perfect_film": "O at 1.95, 1.98, 2.00, 2.14 and 2.45 Å; nearest metal Ga at 2.81 Å", "moved_from_there_Å": 0.76, "s_electrons_gained_in_r²SCAN": 0.15, "initial-state_shift_in_r²SCAN_eV": 0.41, "of_which_the_change_from_the_perfect_film_eV": 0.14, "shift_with_the_hole_eV": {"r²SCAN": -0.31, "LAK": -0.3, "HSE06": -0.4}}, {"line": "Zn 2p of atom 48", "is": "a metal with a share of the trapped electrons", "neighbours": "O at 2.00, 2.01 and 2.08 Å; nearest metal Zn at 2.39 Å", "from_the_defect_Å": 2.55, "in_the_perfect_film": "O at 1.91, 1.99, 2.03 and 2.18 Å; nearest metal Zn at 2.93 Å", "moved_from_there_Å": 0.78, "s_electrons_gained_in_r²SCAN": 0.1, "initial-state_shift_in_r²SCAN_eV": 0.07, "of_which_the_change_from_the_perfect_film_eV": -0.36, "shift_with_the_hole_eV": {"r²SCAN": -0.69, "LAK": -0.71, "HSE06": -0.81}}], "other_atoms_within_4_Å": {"columns": "the atom (and its neighbours), its distance from the defect in Å, its initial-state shift in r²SCAN, and the change in that from the perfect film, in eV", "rows": ["O 141 (GaZn2) 2.23 -0.10 -0.15", "Ga 43 (5 O, was 4 O) 2.41 0.03 -0.17", "O 119 (Ga3) 2.47 0.17 -0.38", "Zn 66 (4 O) 3.07 0.07 -0.39", "O 147 (Ga3) 3.10 0.68 0.23", "Ga 15 (4 O) 3.11 0.14 0.07", "O 108 (Ga2Zn) 3.13 -0.16 0.28", "O 85 (GaZn2, was GaZn3) 3.19 -0.96 -0.79", "Zn 70 (4 O) 3.21 -0.20 -0.03", "O 122 (Ga2Zn) 3.22 -0.25 -0.36", "Ga 42 (4 O) 3.33 0.06 -0.13", "Ga 13 (4 O, was 5 O) 3.33 0.27 0.00", "O 145 (GaZn3) 3.44 -0.05 -0.24", "O 152 (GaZn2) 3.51 -0.73 -0.39", "O 91 (Ga2Zn) 3.56 -0.22 -0.07", "Ga 11 (4 O) 3.64 -0.43 -0.36", "Ga 9 (4 O) 3.70 -0.12 -0.13", "O 128 (Ga2Zn) 3.73 0.18 -0.17", "O 105 (Ga3) 3.81 -0.07 -0.49", "Ga 40 (4 O) 3.97 0.25 -0.16", "O 140 (Ga2Zn) 3.98 -0.14 0.06"]}, "initial-state_shifts_in_r²SCAN_of_the_cell's_95_O_other_than_a_hydroxyl's": {"mean_change_from_the_perfect_film_of_the_12_within_4_Å_eV": -0.2, "greatest_eV": {"here": 0.75, "at_the_same_sites_in_the_perfect_film": 0.83}, "number_over_+0.8_eV": {"here": 0, "at_the_same_sites_in_the_perfect_film": 2}}, "rough_addition_to_the_shifts_beside_the_defect_if_it_were_alone,_with_no_background_or_free_carriers,_as_a_point_charge_in_the_film's_calculated_static_permittivity_eV": -0.25, "mean_seconds_for_one_hole_on_16_vCPUs,_with_the_last_two_starting_from_r²SCAN's_orbitals": {"the start in PBEsol": 263, "r²SCAN": 321, "LAK": 288, "HSE06": 2662}, "run_times": ["r²SCAN ground state, with core levels and field gradients, in VASP, 2 runs (168 to 169 atoms): 411 to 587 s each on 16 vCPUs (AMD EPYC, Intel Xeon).", "single points with a core hole in r²SCAN, then LAK, then HSE06, in VASP, 3 runs (169 atoms): 2,221 to 4,477 s each on 16 vCPUs (AMD EPYC, Intel Xeon).", "LAK ground state, with core levels and field gradients, in VASP (169 atoms): 657 s on 16 vCPUs (AMD EPYC).", "HSE06 ground state, with core levels and field gradients, in VASP (169 atoms): 3,153 s on 16 vCPUs (Intel Xeon)."]}